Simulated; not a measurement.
{"formula": "FeCo3Pt4", "space_group": "Pmma", "property": "relaxed structure and formation energy", "method": {"name": "r²SCAN", "program": "our DFT code", "known_error": "On magnetic metals in our tests, it missed measured formation enthalpies by 0.08 eV per atom and volumes by 2% on average. Its competing phases and elements may have used any of our builds. Put on one zero, their energies agreed within 0.13 meV per atom in nine of ten, but about one magnetic run in fifty ended in another state."}, "notes": ["A learned potential took the relaxation's first steps, and DFT finished it. No distortion of lower symmetry was looked for, except any that an order of spins or orbitals brings, so the crystal may be unstable against one.", "The values with spin–orbit coupling rest on a further run, with no atom moved and the spins started along c. All the others leave it out. In our tests on six compounds, our DFT code and VASP differed by 0.01 eV per atom on average in the coupling's effect on the formation energy.", "The hull is built from a list of measured and predicted phases of these elements, in the same method. Most of those were relaxed by a learned potential and then loosely by DFT, which in a few left the potential's cell as it was.", "In our tests the cohesive energies of 22 transition metals missed by 0.4 eV per atom on average, and a compound carries its elements' errors in proportion.", "The states at the Fermi level are averaged over about 0.1 eV.", "A label such as Co1 counts that element's sites, in the structure's order.", "The formation energy is relative to ferromagnetic bcc Fe, ferromagnetic fcc Co (lower in r²SCAN than its usual form) and fcc Pt.", "Our list of phases has no other structure of this formula, so none was compared.", "r²SCAN puts the magnetic metals Cr, Fe and Co too low in energy beside many of their compounds, so one that has been made can seem unstable, most of all where that element is among its competing phases. In our tests, the formation energies of CoSb, Co₂P, Zr₂Co, HfCo₂, FeGe, FeSi and Cr₃Si lay about 0.1 to 0.2 eV per atom above measured ones, but those of Pt's alloys with Cr or Fe (CrPt₃, FePt, FePt₃ and Fe₃Pt) lay about as far below.", "r²SCAN can give a metal moments that are too large, or that the real one lacks, and can choose the wrong order."], "structure": {"cell": {"a": 8.664, "b": 5.397, "c": 4.62}, "sites": [["Fe", "2a", 0, 0, 0], ["Co", "2b", 0, 0.5, 0], ["Co", "2e", 0.25, 0, 0.3403], ["Co", "2f", 0.25, 0.5, 0.3319], ["Pt", "4h", 0, 0.2517, 0.5], ["Pt", "4k", 0.25, 0.2512, 0.8498]], "relaxed_in": "r²SCAN", "before_relaxation": {"source": "a calculated one from the Alexandria database", "space_group": "Pmma", "cell": {"a": 8.713, "b": 5.408, "c": 4.636}, "sites": [["Fe", "2a", 0, 0, 0], ["Co", "2b", 0, 0.5, 0], ["Co", "2e", 0.25, 0, 0.3382], ["Co", "2f", 0.25, 0.5, 0.3341], ["Pt", "4h", 0, 0.2511, 0.5], ["Pt", "4k", 0.25, 0.2517, 0.8501]]}}, "values": {"formation_energy_eV_per_atom": -0.205, "energy_above_hull_meV_per_atom": 14, "cohesive_energy_eV_per_atom": 5.4, "band_gap_eV": 0.0, "states_at_fermi_level_per_eV_per_atom": 0.44, "unenhanced_sommerfeld_coefficient_mJ_per_K2_per_mol_of_atoms": 1.04, "density_g_per_cm3": 15.57, "volume_Å3_per_atom": 13.5, "magnetic_order": "ferromagnetic", "kind_of_order_is_decided_in_this_method": true, "net_moment_μB_per_formula_unit": 10.98, "formation_energy_with_spin_orbit_eV_per_atom": -0.193, "band_gap_with_spin_orbit_eV": 0.0, "states_at_fermi_level_with_spin_orbit_per_eV_per_atom": 0.47, "dimensions_of_bonding": 3, "is_polar": false, "nearest_neighbours_Å": {"Co–Pt": 2.6, "Fe–Pt": 2.65}, "neighbours": {"Fe": "8 Pt (4 at 2.65 and 4 at 2.68 Å) and 4 Co (2 at 2.68 and 2 at 2.70 Å) [cuboctahedron]", "Co1": "8 Pt (4 at 2.64 and 4 at 2.67 Å), 2 Co at 2.65 Å and 2 Fe at 2.70 Å [cuboctahedron]", "Co2": "8 Pt (2 at 2.64, 4 at 2.66 and 2 at 2.72 Å), 2 Fe at 2.68 Å and 2 Co at 2.70 Å [anticuboctahedron]", "Co3": "8 Pt (2 at 2.60, 4 at 2.66 and 2 at 2.74 Å) and 4 Co (2 at 2.65 and 2 at 2.70 Å) [anticuboctahedron]", "Pt1": "6 Co (4 at 2.66 and 2 at 2.67 Å), 4 Pt (1 at 2.68, 2 at 2.70 and 1 at 2.72 Å) and 2 Fe at 2.68 Å [cuboctahedron]", "Pt2": "6 Co at 2.60 to 2.74 Å, 2 Fe at 2.65 Å and 4 Pt (1 at 2.69, 2 at 2.70 and 1 at 2.71 Å) [anticuboctahedron]"}, "lowest_mixture_of_other_formulas": [{"formula": "FeCo2Pt6", "space_group": "Fmmm", "share_of_atoms": 0.409, "formation_energy_eV_per_atom": -0.228, "structure_is_by_analogy": true}, {"formula": "FeCoPt2", "space_group": "P4/mmm", "share_of_atoms": 0.318, "formation_energy_eV_per_atom": -0.293, "structure_is_from": "OQMD"}, {"formula": "Co3Pt", "space_group": "P6_3/mmc", "share_of_atoms": 0.273, "formation_energy_eV_per_atom": -0.117, "structure_is_from": "the Materials Project"}], "energy_above_that_mixture_meV_per_atom": 14}, "run_times": {"relaxation_and_ground_state": ["The learned potential PET-OMat, first guess at the structure, which DFT may not use (16 atoms): 10 s on 4 vCPUs (AMD EPYC).", "Our DFT code, r²SCAN single point, 2 runs (16 atoms): 22 s (216 k-points, light settings) and 99 s (48 k-points, spin-polarised) on 4 vCPUs (Intel Xeon).", "Our DFT code, r²SCAN single point, 41 runs (spin-polarised): from 12 s (16 atoms, 216 k-points, light settings) to 3.3 min (32 atoms, 108 k-points, light settings) on 16 vCPUs, summing to 39 min.", "Our DFT code, r²SCAN relaxation, 3 runs (spin-polarised): from 26 s (16 atoms, 180 k-points, 5 steps) to 56 s (32 atoms, 90 k-points, 6 steps) on 16 vCPUs (AMD EPYC), summing to 1.9 min.", "Our DFT code, r²SCAN single point with band energies (16 atoms, 432 k-points, bands at 200 k-points, spin-polarised): 46 s on 16 vCPUs (AMD EPYC).", "Our DFT code, r²SCAN single point with density of states (16 atoms, 108 k-points, 864-point k-mesh for the density of states, spin-polarised): 59 s on 16 vCPUs (Intel Xeon).", "Our DFT code, r²SCAN+SOC single point with density of states (16 atoms, 108 k-points, 864-point k-mesh for the density of states): 73 s on 16 vCPUs (AMD EPYC).", "Together these used 12 vCPU-hours."]}}